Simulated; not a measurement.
{"formula": "HgZrI4", "space_group": "C2/c", "property": "relaxed structure and formation energy", "method": {"name": "r²SCAN+rVV10", "program": "our DFT code", "known_error": "On layered crystals in our tests, it missed measured formation enthalpies by 0.08 eV per atom and volumes by 1.9% on average. Its competing phases and elements may have used any of our builds. Put on one zero, their energies agreed within 0.13 meV per atom in nine of ten, but about one magnetic run in fifty ended in another state."}, "notes": ["A learned potential took the relaxation's first steps, and DFT finished it. No distortion of lower symmetry was looked for, except any that an order of spins or orbitals brings, so the crystal may be unstable against one.", "The values with spin–orbit coupling rest on a further run, with no atom moved. All the others leave it out. In our tests on six compounds, our DFT code and VASP differed by 0.01 eV per atom on average in the coupling's effect on the formation energy.", "The hull is built from a list of measured and predicted phases of these elements, in the same method. Most of those were relaxed by a learned potential and then loosely by DFT, which in a few left the potential's cell as it was.", "In our tests the cohesive energies of 22 transition metals missed by 0.4 eV per atom on average, and a compound carries its elements' errors in proportion.", "A label such as I1 counts that element's sites, in the structure's order.", "Our list of phases has no other structure of this formula, so none was compared.", "The gap of a halide in r²SCAN+rVV10 is typically 25 to 35% too narrow, by our tests."], "structure": {"cell": {"a": 10.41, "b": 15.741, "c": 7.002, "beta": 115.97}, "sites": [["Hg", "4e", 0, 0.0571, 0.25], ["Zr", "4e", 0, 0.5838, 0.25], ["I", "8f", 0.1749, 0.4397, 0.1974], ["I", "8f", 0.1837, 0.3035, 0.7072]], "relaxed_in": "r²SCAN+rVV10", "before_relaxation": {"source": "a calculated one from the Alexandria database", "space_group": "C2/c", "cell": {"a": 11.322, "b": 16.433, "c": 7.173, "beta": 111.95}, "sites": [["Hg", "4e", 0, 0.0441, 0.25], ["Zr", "4e", 0, 0.5831, 0.25], ["I", "8f", 0.1537, 0.4427, 0.1708], ["I", "8f", 0.1715, 0.3094, 0.7058]]}}, "values": {"formation_energy_eV_per_atom": -0.8, "energy_above_hull_meV_per_atom": 84, "cohesive_energy_eV_per_atom": 2.89, "band_gap_eV": 1.51, "gap_is_direct": false, "least_direct_gap_eV": 1.64, "density_g_per_cm3": 5.15, "volume_Å3_per_atom": 42.98, "magnetic_order": "none", "formation_energy_with_spin_orbit_eV_per_atom": -0.772, "band_gap_with_spin_orbit_eV": 1.5, "least_direct_gap_with_spin_orbit_eV": 1.64, "dimensions_of_bonding": 2, "is_polar": false, "nearest_neighbours_Å": {"Zr–I": 2.72, "Hg–I": 3.73}, "neighbours": {"Hg": "6 I (2 at 3.73, 2 at 3.86 and 2 at 3.87 Å)", "Zr": "6 I (2 at 2.72, 2 at 2.88 and 2 at 3.03 Å) [ZrI₆ octahedron, uneven bonds, angles 83 to 99°]", "I1": "2 Zr at 2.88 and 3.03 Å (96° apart) and 2 Hg at 3.73 and 3.87 Å", "I2": "1 Zr at 2.72 Å and 1 Hg at 3.86 Å (Zr–I–Hg 104°)"}, "shortest_distances_of_other_pairs_Å": {"Hg–Hg": 3.94}, "lowest_mixture_of_other_formulas": [{"formula": "ZrI4", "space_group": "P2/c", "share_of_atoms": 0.833, "formation_energy_eV_per_atom": -1.061, "structure_is_from": "the Materials Project"}, {"formula": "Hg", "share_of_atoms": 0.167}], "energy_above_that_mixture_meV_per_atom": 84}, "notes_on_the_results": {"notes": ["Through its 6 I, Hg shares edges with 2 Hg and 4 Zr, and corners with 2 Zr. Through its 6 I, Zr shares edges with 4 Hg and 2 Zr, and corners with 2 Hg.", "The strongest bonds, judged by their lengths, form layers, and the shortest contact between those is I–I at 4.05 Å.", "The formation energy is relative to solid Hg, ω-Zr (lower in r²SCAN+rVV10 than its usual form) and solid I₂.", "No moments survive from a start with parallel spins.", "The band gap is indirect, from a point near k = (0.51, 0, −0.05) to a point near k = (0.95, 0, −0.49). The least direct gap lies at the zone-boundary point k = (0.5, 0.5, 0). Here k is in the reciprocal axes of the conventional cell."]}, "run_times": {"relaxation_and_ground_state": ["The learned potential PET-MAD, first guess at the structure, which DFT may not use (12 atoms): 20 s on 4 vCPUs (AMD EPYC).", "Our DFT code, r²SCAN+rVV10 single point, 2 runs (12 atoms): 11 s (18 k-points) and 48 s (24 k-points, spin-polarised) on 4 vCPUs (Intel Xeon).", "Our DFT code, r²SCAN+rVV10 relaxation, 2 runs (12 atoms): 15 s (80 k-points, 2 steps) and 20 s (24 k-points, 9 steps) on 16 vCPUs (Intel Xeon).", "Our DFT code, r²SCAN+rVV10 single point with band energies, 2 runs (12 atoms, 24 k-points): 14 s (bands at 71 k-points) and 24 s (bands at 49 k-points) on 16 vCPUs.", "Our DFT code, r²SCAN+rVV10 single point with band energies (12 atoms, 24 k-points, bands at 15 k-points): 23 s on 4 vCPUs (Intel Xeon).", "Our DFT code, r²SCAN+rVV10+SOC single point with band energies (12 atoms, 18 k-points, bands at 12 k-points): 24 s on 16 vCPUs (Intel Xeon).", "Together these used 33 vCPU-minutes."]}}